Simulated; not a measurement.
{"formula": "Cu3NiS4", "space_group": "I-42m", "property": "orbital make-up of the electronic states", "method": {"name": "r²SCAN, with Löwdin's projections of the states", "program": "our DFT code", "known_error": "In our tests on 61 crystals, our DFT code and VASP agreed within 0.05 eV on a centre and 1 point on a share nine times in ten, but another choice of orbitals often changes a share by 10 to 60% of itself, and typically moves a centre by 0.1 eV, or by 0.3 for an early metal's d and 0.7 for a metal's p."}, "notes": ["Our DFT code projects the states on free atoms' orbitals, made orthogonal by Löwdin's method, and our own script averages over energy, so counts and shares are approximate.", "A shell's centre is the mean energy of the middle 80% of its filled states, over all its element's atoms, and its marks are the means around their 10% and 90% points. Its count includes its share of the bonds, so a formally empty shell has one too.", "Energies are from the Fermi level, and states are counted down to −12 eV, or −17 for S 3p. A shell may have gaps between its marks, so its centre is a mean and needn't be a level. Weight in a distant band can pull a mark far out, and the centre too.", "Densities of states are of both spins, and are converged to about 5%, except beside narrow peaks and in dips. Those at the Fermi level are averaged over about 0.1 eV, so beside a steep edge they take in its tail.", "The rest of the states lies in shells that aren't named, such as most elements' outer s, or in no orbital, as between the atoms. Most metals' empty p shells aren't projected on, so their neighbours' counts and shares take in part of that weight.", "The remaining notes are on the crystal's structure and ground state.", "Without a U, r²SCAN can turn an insulating sulfide or selenide with moments into a metal, as r²SCAN did GaV₄S₈ in our tests, though most such metals had no gap in HSE06 either.", "r²SCAN can give a metal moments that are too large, or that the real one lacks, and can choose the wrong order."], "caution": "The crystal's structure or ground state is in some doubt; see the notes after the results.", "values": {"filled_shells": {"Cu 3d": {"electrons_per_atom": 9.5, "centre_eV": -2.67, "lower_mark_eV": -4.4, "upper_mark_eV": -1.1}, "Ni 3d": {"electrons_per_atom": 8.5, "centre_eV": -2.76, "lower_mark_eV": -4.8, "upper_mark_eV": -0.9}, "S 3p": {"electrons_per_atom": 4.8, "centre_eV": -3.77, "lower_mark_eV": -5.6, "upper_mark_eV": -0.6}}, "states_at_the_fermi_level_per_eV_per_atom": 0.73, "mean_states_per_eV_per_atom_in_ranges_from_the_fermi_level": {"−1.5 to 0 eV": 0.93, "−0.3 to 0 eV": 0.73, "0 to 0.3 eV": 0.68, "0 to 1.5 eV": 0.41}, "shares_at_the_fermi_level_percent": {"S 3p": 51, "Cu 3d": 28, "Ni 3d": 16, "the rest": 5}, "states_at_the_fermi_level_per_eV_per_atom_of_its_element": {"Cu 3d": 0.54, "Ni 3d": 0.94, "S 3p": 0.75}}, "structure": {"cell": {"a": 5.167, "c": 10.228}, "sites": [["Cu", "2a", 0, 0, 0], ["Cu", "4d", 0, 0.5, 0.25], ["Ni", "2b", 0, 0, 0.5], ["S", "8i", 0.2443, 0.2443, 0.3776]], "relaxed_in": "r²SCAN", "starting_structure": "a calculated one from the Alexandria database"}, "ground_state": {"method": "r²SCAN", "program": "our DFT code", "energy_above_hull_meV_per_atom": 21, "magnetic_order": "ferromagnetic", "kind_of_order_is_decided_in_this_method": false}, "notes_on_the_results": {"notes": ["Within 1.5 eV of the Fermi level the density of states, per eV and atom and averaged over about 0.1 eV, is highest (1.09) at −1.15 eV. Within 1.5 eV of the Fermi level it is lowest (0.069) at the upper end of that range.", "The remaining notes are on the crystal's structure and ground state.", "The magnetic order is undecided, since the lowest states are too close to rank with confidence."]}, "run_times": {"this_property": ["Our DFT code, r²SCAN single point with density of states, 2 runs (8 atoms, 14×14×14 k-mesh for the density of states, spin-polarised): 81 s (8×8×8 k-mesh) and 2.9 min (12×12×12 k-mesh) on 16 vCPUs (AMD EPYC)."]}}